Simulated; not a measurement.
{"formula": "CaMg", "space_group": "Pm-3m", "property": "relaxed structure and formation energy", "method": {"name": "r²SCAN", "program": "dft", "known_error": "On alloys and other crystals with few anions or none in our tests, it missed measured formation enthalpies by 0.05 eV per atom and volumes by 1.5% on average. Its competing phases and elements may have used any of our builds. Put on one zero, their energies agreed within 0.13 meV per atom in nine of ten, but about one magnetic run in fifty ended in another state."}, "notes": ["The hull is built from a list of measured and predicted phases of these elements, in the same method. Most of those were relaxed by a learned potential and then loosely by DFT, which in a few left the potential's cell as it was.", "The states at the Fermi level are averaged over about 0.1 eV.", "The formation energy is relative to fcc Ca and hcp Mg.", "The relaxed crystal is itself among the listed phases, one from the Materials Project."], "structure": {"cell": {"a": 3.972}, "sites": [["Ca", "1a", 0, 0, 0], ["Mg", "1b", 0.5, 0.5, 0.5]], "relaxed_in": "r²SCAN", "before_relaxation": {"source": "a calculated one from the Materials Project", "space_group": "Pmma", "cell": {"a": 5.73, "b": 3.578, "c": 5.994}, "sites": [["Ca", "2e", 0.25, 0, 0.1908], ["Mg", "2f", 0.25, 0.5, 0.6751]]}}, "values": {"formation_energy_eV_per_atom": -0.081, "energy_above_hull_meV_per_atom": 18, "cohesive_energy_eV_per_atom": 1.98, "band_gap_eV": 0.0, "states_at_fermi_level_per_eV_per_atom": 0.78, "unenhanced_sommerfeld_coefficient_mJ_per_K2_per_mol_of_atoms": 1.84, "density_g_per_cm3": 1.71, "volume_Å3_per_atom": 31.34, "magnetic_order": "none", "dimensions_of_bonding": 3, "is_polar": false, "nearest_neighbours_Å": {"Ca–Mg": 3.44}, "neighbours": {"Ca": "8 Mg at 3.44 Å and 6 Ca at 3.97 Å", "Mg": "8 Ca at 3.44 Å [cube]"}, "shortest_distances_of_other_pairs_Å": {"Mg–Mg": 3.97}, "lowest_mixture_of_other_formulas": [{"formula": "CaMg2", "space_group": "P6_3/mmc", "share_of_atoms": 0.75, "formation_energy_eV_per_atom": -0.131, "structure_is_from": "the Materials Project"}, {"formula": "Ca", "share_of_atoms": 0.25}], "energy_above_that_mixture_meV_per_atom": 18}, "notes_on_the_results": {"notes": ["DFT reaches this structure both by itself and after a learned potential has taken the relaxation's first steps. No distortion of lower symmetry was looked for, except any that an order of spins or orbitals brings, so the crystal may be unstable against one.", "The crystal's relaxation began in space group Pmma with 4 atoms in the primitive cell, and ended within 0.03 Å of the higher symmetry of space group Pm-3m.", "Another structure of this formula, one from the Materials Project in space group Pmma, lies 1 meV per atom above the crystal, which counts as a tie, and has nearly the same volume.", "No lower state came from starting with parallel or opposed spins."]}, "run_times": {"relaxation_and_ground_state": ["The learned potential PET-MAD, first guess at the structure, which DFT may not use (4 atoms): 10 s on 4 vCPUs (AMD EPYC).", "r²SCAN single point, 18 runs: from 4 s (2 atoms, 864 k-points, light settings) to 12 s (8 atoms, 5×5×5 k-mesh, spin-polarised, light settings) on 4 vCPUs, summing to 2.4 min.", "r²SCAN single point (8 atoms, 168 k-points, spin-polarised, light settings): 6 s on 16 vCPUs (AMD EPYC).", "r²SCAN relaxation, 6 runs: from 6 s (4 atoms, 128 k-points, 2 steps) to 12 s (4 atoms, 300 k-points, 5 steps) on 4 vCPUs, summing to 52 s.", "r²SCAN relaxation (4 atoms, 1,728 k-points, 6 steps): 17 s on 16 vCPUs (AMD EPYC).", "r²SCAN single point with band energies (2 atoms, 686 k-points, bands at 140 k-points): 6 s on 4 vCPUs (AMD EPYC).", "Together these used 20 vCPU-minutes."]}}